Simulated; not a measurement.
{"formula": "Zn2GeSiN4", "space_group": "P2_1", "property": "point defect", "of": {"defect": "C on N's site", "site": ["N", "2a", 0.4361, 0.8653, 0.3879]}, "method": {"name": "HSE06 supercell at one k-point, with the atoms held where r²SCAN left them after a search in PBEsol, and corrected for its size, with a higher spin's energy counted from its closed shell's by a second code", "program": "VASP 6.6.1, with our DFT code for the band gap and the permittivities, our DFT code for the energy of a higher spin against its closed shell, and pydefect 0.10.1 for the correction", "known_error": "Only two deep acceptors' levels were checked, which were 0.06 and 0.13 eV deeper than measured. None of those checks against measurement had a state whose energy was counted from its closed shell's by a second code, as one is here."}, "notes": ["VASP then ran HSE06 on six of the defect's structures and on the perfect cell, with the atoms held. Those are the states that were stable in r²SCAN or might become so, and the hybrid hasn't tested any other charge. The valence-band top is the perfect cell's highest level, moved by r²SCAN's step from its k-point to the true top, and the gap of 4.2 eV is HSE06's by our DFT code.", "The remaining notes are on the crystal's structure and ground state.", "The gap in r²SCAN is typically 20 to 30% too narrow, by our tests."], "caution": "Some of these results are doubtful; see the notes after them.", "structure": {"cell": {"a": 5.343, "b": 5.098, "c": 6.342, "beta": 90.25}, "sites": [["Zn", "2a", 0.0787, 0, 0.3721], ["Zn", "2a", 0.4106, 0.5009, 0.8788], ["Ge", "2a", 0.4245, 0.503, 0.3704], ["Si", "2a", 0.0742, -0.0011, 0.8786], ["N", "2a", 0.0573, 0.3423, 0.9035], ["N", "2a", 0.091, 0.4007, 0.3482], ["N", "2a", 0.3864, 0.8991, 0.8603], ["N", "2a", 0.4361, 0.8653, 0.3879]], "relaxed_in": "r²SCAN", "starting_structure": "a calculated one from the Materials Project"}, "values": {"host_band_gap_eV": 4.16, "stable_charges": null, "transition_levels": [{"charges": "+3/+1", "above_valence_band_eV": null, "below_conduction_band_eV": null}, {"charges": "+1/0", "above_valence_band_eV": null, "below_conduction_band_eV": null}, {"charges": "0/-1", "above_valence_band_eV": 1.64, "below_conduction_band_eV": 2.52}]}, "ground_state": {"method": "r²SCAN", "program": "our DFT code", "energy_above_hull_meV_per_atom": 6, "magnetic_order": "none"}, "notes_on_the_results": {"notes": ["Charges from +3 to −1 were calculated, in a supercell of 64 atoms whose images lie 9.7 Å apart. There, at one mean-value k-point, away from Γ, VASP relaxed 18 defect structures with PBEsol, and then, with r²SCAN, the best at each charge that the defect held. A relaxation stops, often at its first step in the second functional, once it is predicted to gain under 4 meV more in the first or 8 meV in the second, and that gain is counted. One that runs out of steps may have up to 50 meV left. The size correction (after Kumagai and Oba) uses a static permittivity of 9.3 to 10.1 by axis. Of three sites it is on the one that is lowest at a charge of −1, by 0.24 and 0.55 eV in PBEsol. Its other charges were started only there, and on another site its levels may differ. Of the four sites that N has, only three were calculated.", "The level (0/−1) lies 1.64 eV above the valence-band top and 2.52 eV below the conduction-band bottom.", "At a charge of −1, it has 2 Ge at 1.85 Å and 2 Zn at 1.96 Å, where N had 2 Ge at 1.85 Å and 2 Zn at 2.01 to 2.03 Å. At a charge of 0, with one unpaired electron and 49% of the atoms' spin on one C, it has 2 Ge at 1.90 Å and 2 Zn at 2.01 to 2.06 Å, where N had 2 Ge at 1.85 Å and 2 Zn at 2.01 to 2.03 Å. At a charge of +1, with two unpaired electrons and 42% of the atoms' spin on one C, it has 2 Ge at 1.94 Å and 2 Zn at 2.07 Å, where N had 2 Ge at 1.85 Å and 2 Zn at 2.01 to 2.03 Å. At a charge of +3, it has 1 N at 1.33 Å and 2 Ge at 1.94 Å, where N had 2 Ge at 1.85 Å and 2 Zn at 2.01 to 2.03 Å (of which 2 Zn are now 2.69 to 2.75 Å away), and lies 0.8 Å off the site, and one N atom has moved 0.9 Å towards the defect's site.", "Where a closed shell's last filled and first empty orbitals lay close in energy and were at least partly localised, our DFT code relaxed it in r²SCAN both without spin and as a triplet. For the charge of +1, where they lay 0.12 eV apart, the triplet was then relaxed in VASP too, and there it lies 0.32 eV lower than the closed shell, and so takes its place. Our DFT code then ran HSE06 on both spins, each held at its own structure in r²SCAN. The higher spin's energy is VASP's for the closed shell plus our DFT code's difference, and its atoms' spins are our DFT code's, by Hirshfeld's partition. In HSE06 the triplet at +1 is 0.42 eV lower than the closed shell, and takes its place. At the closed shell's structure instead, the triplet lies 0.29 eV lower than the closed shell. No state with opposed spins and no net moment was sought.", "Each charge's spin was chosen at a k-point that splits degenerate levels, and in PBEsol unless another came close there or a triplet was run as above, so a higher one may be the true one. Only the nearest neighbours are listed, so longer bonds may be left out.", "HSE06 often makes so wide a gap too narrow, by a few tenths of an eV or, in the widest, by over 2 eV, so levels may lie further from one edge or both than is given, and one just inside the true gap may be missed.", "With two or more holes, this defect may have a lower structure than the search found, since the atoms around it can then bond or move in more ways than were tried. So the values that this is likeliest to change aren't given, and the others are for the structures that were found."]}, "run_times": {"this_property": ["Our DFT code, r²SCAN single point (16 atoms, 54 k-points): 17 s on 4 vCPUs (Intel Xeon Platinum 8259CL).", "Our DFT code, HSE06 single point with band energies (16 atoms, 36 k-points, bands at 3 k-points): 67 s on 16 vCPUs (Intel Xeon).", "Our DFT code, r²SCAN single point with band energies (16 atoms, 108 k-points, bands at 4 k-points): 25 s on 4 vCPUs (Intel Xeon 6975P-C).", "Our DFT code, r²SCAN DFPT Γ-point phonons, permittivity and Born charges with their ground state (16 atoms, 54 k-points, further k-points of its own for the field's response): 1.7 min on 4 vCPUs (Intel Xeon 6975P-C).", "pydefect, finite-size charge corrections, 33 runs: 1 to 3 s each on 4 vCPUs, summing to 60 s.", "Our DFT code, r²SCAN relaxation of a supercell's atoms, to compare its spins, 2 runs (64 atoms, 1 k-point): 93 s (3 steps) and 3.5 min (spin-polarised, 4 steps) on 4 vCPUs (Intel Xeon).", "Our DFT code, HSE06 single point of a supercell, to compare its spins, 3 runs (64 atoms, 1 k-point): from 1.9 min to 2.6 min (spin-polarised) on 4 vCPUs (Intel Xeon), summing to 6.8 min.", "Its runs, timed or not, include those on the perfect crystal, and the semilocal search for the defect's structures."]}}